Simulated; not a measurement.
{"formula": "Ni2TiGa", "space_group": "Fm-3m", "property": "relaxed structure and ground state", "method": {"name": "vdW-DF2", "program": "VASP 6.6.1", "in_general": "The crystal is relaxed with density functional theory in VASP, a plane-wave PAW code, using vdW-DF2, a nonlocal van der Waals functional, with spin. DFT starts from a learned potential's guess (PET-MAD or PET-OMat) where that lies near the starting structure, and from the starting structure too where the guess goes far. A few collinear magnetic orders are tried wherever a moment survives, and the relaxation keeps the starting symmetry unless such an order lowers it. All this is at 0 K, for perfectly ordered crystals, without zero-point energy, spin–orbit coupling or a Hubbard U. VASP gives the energies, forces and stresses, and our own optimiser moves the atoms and the cell, with the stress corrected for the finite cutoff."}, "values": {"volume_Å3_per_atom": 13.7, "density_g_per_cm3": 7.12, "formation_energy_eV_per_atom": -0.419, "band_gap_eV": 0.0, "magnetic_order": "none"}, "structure": {"cell": {"a": 6.029}, "sites": [["Ni", "8c", 0.25, 0.25, 0.25], ["Ti", "4a", 0, 0, 0], ["Ga", "4b", 0.5, 0.5, 0.5]], "relaxed_in": "vdW-DF2", "starting_structure": "a measured one from the Crystallography Open Database", "before_relaxation": {"space_group": "Fm-3m", "cell": {"a": 5.88}, "sites": [["Ni", "8c", 0.25, 0.25, 0.25], ["Ti", "4a", 0, 0, 0], ["Ga", "4b", 0.5, 0.5, 0.5]]}}, "measured": ["Measured at an unlisted temperature: a = 5.880 Å (Dopovidi Akademii Nauk Ukrains'koi RSR, page 1329, 1962; COD 1522461). The relaxed volume is 7.8% larger."], "notes_on_the_results": {"notes": ["Relaxed Ni₂TiGa: space group Fm-3m, 4 atoms in the primitive cell, 13.70 Å³ per atom, 7.12 g/cm³", "Neighbours: Ni has 4 Ti at 2.61 Å, 4 Ga at 2.61 Å and 6 Ni at 3.01 Å. Ti has 8 Ni at 2.61 Å and 6 Ga at 3.01 Å. Ga has 8 Ni at 2.61 Å and 6 Ti at 3.01 Å.", "Formation energy: −0.419 eV per atom, from ferromagnetic fcc Ni (space group Fm-3m), hcp Ti (space group P6_3/mmc) and α-Ga (space group Cmce).", "Magnetism: no moments. No lower state came from starting with parallel or opposed spins.", "Band gap (vdW-DF2): none, so it is a metal. The density of states at the Fermi level, averaged over about 0.1 eV, is 0.96 per eV per atom."]}, "run_times": {"this_calculation": ["VASP, vdW-DF2 single point, 16 runs (light settings): from 18 s (4 atoms, 432 k-points) to 3.1 min (8 atoms, 256 k-points, spin-polarised) on 16 vCPUs, summing to 22 min.", "The learned potential PET-OMat, finite-difference Hessian to precondition DFT's relaxation, 2 runs (4 atoms): 6 to 8 s each on 4 vCPUs (Intel Xeon).", "VASP, vdW-DF2 relaxation, 2 runs (4 atoms, 3 steps): 92 s (7×7×7 k-mesh) and 3.0 min (2,000 k-points) on 16 vCPUs.", "VASP, vdW-DF2 single point with band energies (4 atoms, 9×9×9 k-mesh, bands at 83 k-points): 54 s on 16 vCPUs (Intel Xeon).", "Together these used 7.2 vCPU-hours."]}}